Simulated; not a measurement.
{"formula": "BaNiIrO6", "space_group": "P312", "property": "band gap", "method": {"name": "HSE06, without phonons or spin–orbit coupling", "program": "dft", "known_error": "In our one test on a magnet of a 4d or 5d metal HSE06's gap was about 2 eV wider than the measured one, and in 44 magnetic insulators of 3d metals it missed by 0.7 eV on average."}, "notes": ["Whether the gap is direct is judged in the zone of the magnetic cell, which is 4 times as large as the crystal's primitive cell and folds its bands.", "If this gap lies between the filled and the empty d levels of Ni, HSE06 may overstate it, since in pyrite it sets such levels over 1 eV farther apart than GW does (Zhang and Jiang, 2021, Front. Chem. 9, 747972).", "Spin–orbit coupling, which is left out, may change this gap.", "An atomic sphere holds only a third to three quarters of a 4d or 5d ion's spin.", "The remaining notes are on the crystal's structure and ground state.", "The magnetic orders were compared without spin–orbit coupling, which is strong on Ir, and can change which is lowest.", "r²SCAN+U can choose the wrong magnetic order, or give one to a crystal that really has none."], "caution": "Some of these results are doubtful; see the notes after them.", "structure": {"cell": {"a": 5.035, "c": 5.815}, "sites": [["Ba", "1a", 0, 0, 0], ["Ni", "1d", "1/3", "2/3", 0.5], ["Ir", "1f", "2/3", "1/3", 0.5], ["O", "6l", 0.3713, -0.0082, 0.6799]], "relaxed_in": "r²SCAN+U (U = 2.4 eV on Ni)", "starting_structure": "a calculated one from the Alexandria database"}, "values": {"band_gap_eV": 1.75, "gap_type": "indirect", "least_direct_gap_eV": 1.79, "band_gap_with_spin_orbit_eV": null, "sizes_of_the_largest_moments_within_atomic_spheres_μB": {"Ir": 1.16, "O": 0.22}}, "ground_state": {"method": "r²SCAN+U", "program": "dft", "energy_above_hull_meV_per_atom": 64, "band_gap_eV": 0.54, "band_gap_with_spin_orbit_eV": 0.45, "magnetic_order": "antiferromagnetic"}, "notes_on_the_results": {"notes": ["HSE06 can hold up moments and open a false gap in a compound of a 4d or 5d metal that is really a metal, as many ruthenates and molybdates are.", "HSE06 with spin–orbit coupling isn't set up here for magnets. The change that the coupling makes in r²SCAN+U would leave a gap of 1.66 eV, but what it does to this partly filled shell there needn't hold in HSE06.", "The remaining notes are on the crystal's structure and ground state.", "In its magnetic order, a distortion shifts atoms by up to 0.01 Å, which is averaged out in the structure that is given."]}, "run_times": {"this_property": ["HSE06 single point with band energies (36 atoms, 16 k-points, bands at 5 k-points, spin-polarised): 1.9 min on 32 vCPUs (AMD EPYC)."]}}